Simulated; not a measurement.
{"formula": "Nd2Zn5Sn", "space_group": "Cmcm", "property": "electric field gradients and quadrupole couplings", "method": {"name": "r²SCAN", "program": "our DFT code", "known_error": "In our tests on 74 crystals, 83 quadrupole couplings of various elements lay typically 10% from the measured ones, and within 25% four times in five, though small ones can be far off."}, "notes": ["The gradients are for atoms at rest. Vzz is the tensor's principal value of largest size. A coupling is the size of eQVzz/h, for the isotope's tabulated quadrupole moment Q (Stone, IAEA, INDC(NDS)-0833, 2021). A site's number counts its element's sites in the structure's order.", "Spin–orbit coupling is left out, which can move the gradients at and beside Sn. In our tests it moved some heavy elements' by next to nothing, and Bi's in Bi₂Se₃ by over half.", "In our tests on five metals of lanthanides with 4f in the core, each relaxed in both codes, our DFT code's and VASP's gradients at atoms other than the lanthanide and Pt differed by up to a quarter, and small ones and their asymmetries by more.", "Any hyperfine field from the 4f moments of Nd is left out.", "The remaining notes are on the crystal's structure and ground state.", "Nd is calculated as trivalent, with its 4f electrons held in the core, so their moment and levels are left out. Its PAW file is pslibrary's, regenerated with an added f projector that was set by agreement with VASP.", "The ground state's values with spin–orbit coupling are our DFT code's without it, plus the changes that VASP finds in r²SCAN, since our DFT code can't add it with our PAW files that hold 4f electrons in the core."], "caution": "Some of these results are doubtful; see the notes after them.", "values": {"sites": {"Nd1": {"Vzz_1e21_V_per_m2": null}, "Nd2": {"Vzz_1e21_V_per_m2": null}, "Zn1": {"Vzz_1e21_V_per_m2": 2.81, "asymmetry": 0.3, "Vzz_axis": "along a", "isotope": "67Zn", "quadrupole_coupling_size_MHz": 8.29, "highest_NQR_line_MHz": 2.45}, "Zn2": {"Vzz_1e21_V_per_m2": 3.33, "asymmetry": 1.0, "isotope": "67Zn", "quadrupole_coupling_size_MHz": 9.81, "highest_NQR_line_MHz": 2.6}, "Zn3": {"Vzz_1e21_V_per_m2": 2.2, "asymmetry": 0.84, "Vzz_axis": "along b", "isotope": "67Zn", "quadrupole_coupling_size_MHz": 6.49, "highest_NQR_line_MHz": 1.76}, "Sn": {"Vzz_1e21_V_per_m2": -5.69, "asymmetry": 0.34}}}, "structure": {"cell": {"a": 4.43, "b": 16.484, "c": 9.015}, "sites": [["Nd", "4a", 0, 0, 0], ["Nd", "4c", 0, 0.2053, 0.25], ["Zn", "4c", 0, 0.3943, 0.25], ["Zn", "8f", 0, 0.1855, 0.6092], ["Zn", "8f", 0, 0.3433, 0.5154], ["Sn", "4c", 0, 0.5549, 0.25]], "relaxed_in": "r²SCAN", "starting_structure": "a measured one from the Crystallography Open Database"}, "ground_state": {"method": "r²SCAN", "program": "our DFT code", "energy_above_hull_meV_per_atom": 0, "magnetic_order_without_4f_moments": "none"}, "notes_on_the_results": {"notes": ["In 10²¹ V/m², Vzz comes out as −7.23 (asymmetry 0.48) at Nd1 and −4.31 (asymmetry 0.90) at Nd2. That isn't given as a value, since the 4f electrons are frozen as a round shell, which leaves out their own gradient.", "At Sn, a coarser mesh of k-points may change the gradient by up to a quarter, or by 0.04 × 10²¹ V/m² where it is small.", "Where the asymmetry is near 1, Vzz's sign and axis say little."]}, "run_times": {"this_property": ["Our DFT code, r²SCAN single point with electric field gradients, 2 runs (16 atoms): 17 s (270 k-points) and 26 s (600 k-points) on 16 vCPUs (AMD EPYC)."]}}